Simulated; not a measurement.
{"formula": "Sr(VO)2(PO4)2·4H2O", "space_group": "Cc", "property": "magnetic ordering temperature, exchange couplings and magnons", "method": {"name": "r²SCAN+U (U = 1 eV on V) fit to collinear orders' energies, with a classical Monte Carlo", "program": "The DFT code and UppASD 6.0.2", "known_error": "On oxides and fluorides with a U it was mostly too low, and came within a quarter of the measured ordering temperature for 7 of 9 in our first test but only 1 of 11 in a second, where it gave 0.1 to 2 times the measured one, and it was far too high for a ferromagnetic iodide."}, "notes": ["These values belong to the calculated collinear order, which may well not be the real one, and another order would have others.", "The couplings are from the energies of collinear orders, with the relaxed crystal held. 23 runs were made, in cells of up to 108 atoms. The k-meshes have 12 to 24 points.", "The model leaves out anisotropy, which can hold a collinear order against a small gain.", "The Curie–Weiss temperature is much rougher than an ordering temperature, and can have the wrong sign where couplings compete.", "A coupling's neighbours are the number of such pairs that an atom of its first site has, on average.", "With the same couplings, quantum spins S would have mean-field and Curie–Weiss temperatures (S + 1)/S times as large as these classical ones.", "With a U the couplings and magnons may still be too strong. Classical spins order too low, which can hide that in the temperature.", "An element's sites are numbered as they come in the structure.", "The remaining notes are on the crystal's structure and ground state.", "r²SCAN+U can choose the wrong magnetic order, or give one to a crystal that really has none.", "A U can give moments to a compound with one d electron that really has none, as it does the metal SrVO₃, and VO₂, whose ions really pair."], "caution": "Some of these results are doubtful; see the notes after them.", "structure": {"cell": {"a": 9.015, "b": 8.996, "c": 12.818, "beta": 100.48}, "sites": [["Sr", "4a", 0.0067, 0.1902, 0.0009], ["V", "4a", 0.1226, 0.1098, 0.7044], ["V", "4a", 0.1484, 0.3853, 0.2925], ["H", "4a", 0.0575, 0.144, 0.4488], ["H", "4a", 0.2254, 0.5014, 0.5004], ["H", "4a", 0.2049, 0.0682, 0.5059], ["H", "4a", 0.1967, 0.3403, 0.5409], ["H", "4a", 0.3415, 0.288, 0.0595], ["H", "4a", 0.2966, 0.3166, 0.9345], ["H", "4a", 0.4176, 0.0039, 0.4323], ["H", "4a", 0.4327, 0.0248, 0.0549], ["P", "4a", 0.386, 0.1403, 0.2455], ["P", "4a", 0.3864, 0.3598, 0.7478], ["O", "4a", -0.002, 0.4619, 0.8169], ["O", "4a", 0.0044, 0.2287, 0.3264], ["O", "4a", 0.0992, 0.0874, 0.5135], ["O", "4a", 0.111, 0.3689, 0.1663], ["O", "4a", 0.1381, 0.1164, 0.8306], ["O", "4a", 0.2136, 0.3957, 0.4786], ["O", "4a", 0.2591, 0.315, 1.0008], ["O", "4a", 0.2588, 0.0533, 0.1765], ["O", "4a", 0.277, 0.2558, 0.6757], ["O", "4a", 0.3053, 0.4561, 0.8186], ["O", "4a", 0.3243, 0.2442, 0.323], ["O", "4a", 0.3886, 0.0404, 0.4977], ["O", "4a", 0.4599, 0.4544, 0.6705], ["O", "4a", 0.4655, 0.2278, 0.167]], "relaxed_in": "r²SCAN+U (U = 1 eV on V)", "starting_structure": "a measured one from the Crystallography Open Database"}, "values": {"curie_temperature_K": null, "mean_field_temperature_K": null, "curie_weiss_temperature_K": 2.1, "model_keeps_the_order": false, "magnon_bandwidth_meV": null, "mean_spins_with_what_they_induce_μB": {"V1": 1.0, "V2": 1.0}, "chief_couplings": [{"pair": "V1–V2", "distance_Å": 4.59, "neighbours": 1, "J_meV": 0.41}, {"pair": "V1–V2", "distance_Å": 4.62, "neighbours": 1, "J_meV": 0.4}, {"pair": "V1–V2", "distance_Å": 4.67, "neighbours": 2, "J_meV": 0.29}, {"pair": "V1–V2", "distance_Å": 5.87, "neighbours": 1, "J_meV": 0.01}, {"pair": "V1–V2", "distance_Å": 6.48, "neighbours": 1, "J_meV": 0.0}, {"pair": "V1–V2", "distance_Å": 7.9, "neighbours": 1, "J_meV": 0.0}, {"pair": "V1–V2", "distance_Å": 7.97, "neighbours": 1, "J_meV": 0.0}, {"pair": "V1–V1", "distance_Å": 6.37, "neighbours": 2, "J_meV": -0.25}, {"pair": "V1–V1", "distance_Å": 6.37, "neighbours": 2, "J_meV": -0.17}, {"pair": "V1–V1", "distance_Å": 6.71, "neighbours": 2, "J_meV": 0.0}, {"pair": "V1–V1", "distance_Å": 7.57, "neighbours": 2, "J_meV": 0.0}, {"pair": "V2–V2", "distance_Å": 6.37, "neighbours": 2, "J_meV": -0.26}, {"pair": "V2–V2", "distance_Å": 6.37, "neighbours": 2, "J_meV": -0.19}, {"pair": "V2–V2", "distance_Å": 6.73, "neighbours": 2, "J_meV": 0.01}, {"pair": "V2–V2", "distance_Å": 7.54, "neighbours": 2, "J_meV": 0.01}]}, "ground_state": {"method": "r²SCAN+U", "program": "dft", "energy_above_hull_meV_per_atom": 0, "magnetic_order": "ferromagnetic", "kind_of_order_is_decided_in_this_method": false}, "notes_on_the_results": {"notes": ["They are fitted to E = −Σ J e·e over pairs of unit vectors, so a positive J favours parallel spins. There are 16 couplings, out to 8.0 Å, which take in those of longer bonds. The fit misses the energies by 0.00 meV per spin, where those energies span 1.6 meV per spin. One of the orders lies 0.18 meV per spin below the calculated order.", "All of one atom's couplings add up to: V1 +0.56, V2 +0.52 meV.", "Cooled in UppASD, the model ends in a spiral or canted state, 0.18 meV per spin below this order. That gain is 39.9% of the cooled state's energy. In that state the V2–V2 pairs at 6.37 Å that are parallel in this order have a mean cosine of −1.00, and the V1–V1 pairs at 6.37 Å that are parallel in this order have a mean cosine of −1.00.", "In a classical Monte Carlo (UppASD) the cooled state orders at 1.2 K, against 3.5 K in mean field. Since that state isn't the collinear order that was calculated, neither of its temperatures is given as a value. In two directions or three the order has next to no stiffness against a slow twist, since its couplings are weak there, or cancel. The Monte Carlo's figure then rests on what little holds the order together, and on the shape of the sample that was simulated, so it isn't given as a value. Whether and where the real crystal orders would also depend on quantum fluctuations and on the anisotropy, which is left out.", "The remaining notes are on the crystal's structure and ground state.", "The magnetic order is undecided, since the lowest states are too close to rank with confidence.", "The gap depends on the order: in r²SCAN+U and on the same k-points, another state, with opposed spins and no net moment, has a gap that is 0.23 eV wider."]}, "run_times": {"this_property": ["r²SCAN+U single point, 23 runs (spin-polarised): from 22 s (54 atoms, 24 k-points) to 1.9 min (108 atoms, 12 k-points) on 16 vCPUs, summing to 18 min.", "UppASD, classical Heisenberg Monte Carlo temperature scan with the model's ground state (4 spins and 32 couplings per cell, supercells of some thousands of spins): 46 s on 16 vCPUs (AMD EPYC).", "Together these used 5.0 vCPU-hours."]}}